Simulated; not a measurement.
{"material": "amorphous SiO₂/largely crystalline HfO₂ with an oxide layer of 75% Ti and 25% Yb", "family": "dipole layers between amorphous silica and largely crystalline hafnia", "design": {"dopant": "Ti", "codopant": "Yb", "share": 25}, "added_cations_1e14_per_cm2": {"Ti": 5.44, "Yb": 1.81}, "method": "Learned potentials made this structure. NEP89 quenched the two films, and PET-MAD relaxed them, and then, with every mass set to 25 u, melted the middle of the stack at 5000 K, held it at 3200 K for 4.5 ps, cooled it to 1400 K in 9 ps and then to 100 K, and relaxed it. r²SCAN in VASP at 420 eV (PAW, Γ point, dipole correction) then relaxed it for up to 12 steps, towards 0.12 eV/Å. Atoms tagged 0 stayed where the potentials put them, and those tagged 2 moved as one body. A threshold shift is the vacuum step of a blank, which is the same stack with a layer of HfO₂, less this stack's. The learned potential is poor for open 4f shells, so it melted Lu in place of Yb, and only the DFT relaxation tells the two apart. There Yb is trivalent, with its 4f electrons held in the core, so their levels are left out of the gap. Our DFT code has no PAW file of Eu, Gd or Yb with 4f in the core, so VASP calculated these cells. The undoped ones are our DFT code's.", "check_against_measurements": "This method missed its check: for six elements, differences between mean shifts were 0.32 V off, where 0.25 was allowed and predicting no change gives 0.44. That supports a large change's direction, and not its size. The other quantities are unchecked. Measured with Ti alone, in other stacks: about +0.25 V for 1 nm of its oxide (Maeng et al., Applied Physics Letters 96, 082905, 2010). No measured shift was compared for Yb.", "limits": "There is no silicon channel, gate metal or fixed charge, and the layer was put at the interface by hand. The potentials have no explicit long-range electrostatics. PET-MAD's energies favour large dipoles more than r²SCAN's do, so it probably exaggerates differences between layers. The slab's free faces can set its gap. The melt's height is fixed by an assumed volume for each oxide, which the added thickness mostly repeats.", "note": "This is one small glass. Its step scatters from glass to glass by 0.6 to 1.2 V, depending on the layer, so only the mean of many is a prediction. A state's shares are of its weight inside VASP's PAW spheres, and another division would give other shares.", "zero_of_the_shifts": "The blank only adds HfO₂ to HfO₂, which should shift nothing, yet its vacuum step lies 0.26 ± 0.05 V from that of the stack with no layer, for an unknown cause. So the zero of these shifts is unsure by about that much, and those from the blank were mostly more negative than the measured ones. This layer's mean shift is negative from the blank and positive from the stack with no layer, so the calculation doesn't show which way it moves a threshold.", "threshold_shift_of_all_cells_V": {"mean": -0.087, "standard_error": 0.07, "cells": 126, "mean_from_the_stack_with_no_layer": 0.182}, "r2SCAN": {"vacuum_step_hafnia_less_silica_eV": -0.82, "slab_gap_eV": 3.273, "highest_filled_state_shares": {"O": 0.95, "Si": 0.0, "Hf": 0.05, "Ti": 0.0, "Yb": 0.0}, "lowest_empty_state_shares": {"O": 0.07, "Si": 0.0, "Hf": 0.02, "Ti": 0.91, "Yb": 0.01}, "threshold_shift_V": -0.576, "largest_force_left_eV_per_angstrom": 0.095, "dopants": {"Ti": {"effective_coordination_number": 4.53, "oxygen_bond_angstrom": 1.879, "share_of_its_oxygens_on_Si": 0.14, "share_of_its_oxygens_on_Hf": 0.57}, "Yb": {"effective_coordination_number": 6.04, "oxygen_bond_angstrom": 2.234, "share_of_its_oxygens_on_Si": 0.23, "share_of_its_oxygens_on_Hf": 0.54}}, "Si_O_Si_bridges": 45, "oxygens_on_one_Si": 6, "O_O_bonds": 0}, "structure_from_the_learned_potentials": {"cell_angstrom": [10.5, 10.5, 29.0], "elements": "O O Si O Si O O O O O Si Si O O O O O O O Si O O Si O O O O O Si O O O O Si O Si O Si O O Si O O O Si O O O Si O Si Si Si Si Si O O O O O O O O O Si Si Si Si O Si O Si O O O Hf O O O O O O O Hf Hf O O O O O Hf Hf O O O O O O Hf Hf O O Hf O Hf O O Hf Hf O Hf Hf O O Hf O Hf O O Hf O O O O O O Hf O Hf O O Hf O O O Hf O Hf Hf O O Hf Hf O O O O O Ti O Ti O Ti O Ti Ti Ti O Yb O O O O O Yb O O", "tags": "11101100100001111100010011001010101110101001101101000000001100000111111121221212111222211121221111211111122112211222122221212222112211121122211211111111111111111111111", "positions_angstrom": [[2.041, 3.521, 11.942], [10.234, 4.688, 9.524], [2.183, 0.522, 9.497], [2.556, 7.418, 8.695], [1.21, 2.12, 11.976], [5.884, 9.731, 14.855], [2.048, 0.667, 7.868], [3.734, 3.728, 5.934], [1.62, 9.541, 9.836], [0.396, 8.59, 7.65], [4.088, 7.032, 8.344], [5.14, 9.681, 6.815], [4.251, 5.845, 7.257], [1.974, 1.372, 13.218], [5.218, 10.461, 11.964], [8.011, 3.89, 12.391], [0.111, 7.37, 9.84], [0.795, 5.744, 11.673], [7.866, 5.01, 7.545], [4.957, 4.532, 6.618], [5.914, 10.472, 8.017], [8.256, 10.486, 9.232], [1.022, 4.642, 8.508], [4.654, 8.32, 7.554], [6.288, 1.483, 10.169], [6.436, 8.902, 10.209], [7.579, 8.41, 7.846], [7.849, 2.363, 8.284], [8.686, 2.414, 12.293], [9.134, 9.117, 5.773], [10.277, 2.384, 12.7], [1.551, 3.405, 7.596], [7.132, 4.269, 9.914], [1.189, 8.236, 8.998], [6.893, 8.515, 12.85], [10.146, 6.0, 10.541], [4.616, 7.915, 11.797], [7.139, 3.821, 8.364], [3.509, 5.588, 11.826], [9.204, 5.132, 5.402], [2.141, 4.969, 11.228], [6.347, 9.361, 5.74], [3.873, 10.435, 6.142], [2.237, 4.878, 9.598], [5.834, 8.994, 11.722], [7.524, 7.031, 5.659], [6.13, 5.711, 11.824], [1.272, 1.492, 10.485], [2.306, 0.413, 6.284], [3.722, 0.751, 9.923], [7.704, 5.474, 5.996], [7.001, 9.549, 8.84], [0.225, 5.644, 5.79], [2.143, 3.384, 6.054], [7.676, 8.526, 6.22], [5.615, 3.677, 7.835], [6.231, 4.824, 5.59], [2.024, 1.841, 5.55], [4.853, 6.488, 9.646], [8.805, 2.014, 10.74], [0.423, 7.21, 5.334], [0.58, 5.734, 7.383], [1.295, 9.807, 5.618], [1.266, 4.502, 5.225], [0.193, 8.676, 6.058], [4.794, 6.414, 11.256], [7.473, 4.977, 11.313], [7.8, 1.475, 9.628], [8.656, 6.083, 11.119], [6.55, 8.319, 14.467], [4.53, 2.513, 11.783], [4.909, 1.222, 10.964], [9.212, 6.924, 21.94], [0.863, 2.334, 16.014], [7.462, 9.676, 23.714], [5.715, 8.387, 23.334], [3.975, 0.315, 20.143], [2.217, 4.404, 21.751], [7.796, 0.09, 16.66], [3.966, 1.994, 23.773], [2.146, 2.697, 18.215], [5.558, 0.37, 18.141], [5.568, 2.872, 17.945], [9.218, 3.145, 23.338], [0.464, 0.56, 22.24], [5.72, 4.395, 21.754], [0.468, 1.994, 23.767], [7.595, 0.281, 19.816], [0.414, 2.977, 19.95], [9.219, 2.459, 18.169], [9.213, 8.388, 23.333], [9.274, 9.385, 19.606], [3.96, 9.678, 23.708], [7.464, 7.236, 23.761], [7.357, 3.001, 19.736], [4.004, 8.312, 19.83], [3.938, 3.036, 19.899], [7.494, 8.248, 20.012], [7.464, 5.805, 22.234], [7.322, 1.617, 18.111], [0.447, 0.295, 20.136], [3.84, 5.576, 19.936], [5.772, 9.465, 19.601], [0.481, 5.524, 20.073], [2.246, 9.337, 19.64], [3.961, 7.238, 23.76], [3.964, 4.433, 23.706], [2.055, 4.179, 19.651], [0.488, 1.486, 18.451], [0.46, 9.679, 23.705], [3.962, 5.807, 22.234], [7.01, 0.845, 14.873], [5.878, 5.512, 18.208], [7.468, 1.992, 23.775], [3.965, 0.56, 22.246], [0.466, 4.434, 23.702], [4.22, 6.834, 18.37], [5.718, 9.646, 21.756], [2.215, 6.926, 21.936], [5.718, 3.142, 23.341], [2.217, 1.674, 21.952], [2.478, 7.91, 17.788], [5.714, 6.92, 21.944], [0.511, 8.252, 19.668], [2.212, 9.65, 21.75], [9.216, 4.399, 21.751], [2.217, 3.146, 23.336], [5.717, 1.671, 21.959], [3.894, 1.563, 18.49], [5.299, 1.859, 14.652], [9.215, 1.674, 21.954], [7.466, 0.557, 22.247], [5.828, 8.032, 18.077], [3.664, 2.683, 16.309], [5.546, 7.079, 14.75], [2.213, 8.39, 23.33], [1.599, 5.019, 17.715], [5.68, 4.133, 19.66], [0.463, 5.809, 22.228], [7.469, 4.432, 23.709], [9.208, 9.649, 21.754], [9.165, 4.05, 19.621], [7.46, 6.776, 18.608], [0.465, 7.238, 23.756], [7.913, 1.365, 13.198], [0.289, 8.065, 16.197], [2.476, 4.492, 14.762], [3.88, 5.718, 16.681], [2.113, 3.746, 16.382], [7.461, 5.498, 20.189], [5.474, 3.209, 15.941], [5.075, 4.406, 14.608], [9.126, 9.285, 16.324], [2.769, 7.424, 14.846], [0.88, 0.925, 14.812], [2.005, 8.507, 16.024], [4.015, 6.031, 14.979], [2.289, 0.209, 18.185], [3.711, 2.914, 13.611], [9.032, 5.452, 18.163], [2.043, 10.25, 15.44], [9.859, 10.498, 14.975], [7.199, 2.502, 16.133], [7.983, 8.252, 15.27], [0.302, 6.739, 18.132], [9.956, 10.311, 17.871], [8.905, 8.079, 17.932]]}, "structure_after_r2SCAN": {"cell_angstrom": [10.5, 10.5, 29.0], "elements": "O O Si O Si O O O O O Si Si O O O O O O O Si O O Si O O O O O Si O O O O Si O Si O Si O O Si O O O Si O O O Si O Si Si Si Si Si O O O O O O O O O Si Si Si Si O Si O Si O O O Hf O O O O O O O Hf Hf O O O O O Hf Hf O O O O O O Hf Hf O O Hf O Hf O O Hf Hf O Hf Hf O O Hf O Hf O O Hf O O O O O O Hf O Hf O O Hf O O O Hf O Hf Hf O O Hf Hf O O O O O Ti O Ti O Ti O Ti Ti Ti O Yb O O O O O Yb O O", "tags": "11101100100001111100010011001010101110101001101101000000001100000111111121221212111222211121221111211111122112211222122221212222112211121122211211111111111111111111111", "positions_angstrom": [[2.119, 3.582, 11.932], [10.247, 4.681, 9.536], [2.225, 0.515, 9.498], [2.556, 7.418, 8.695], [1.314, 2.177, 11.982], [6.022, 9.86, 14.862], [2.048, 0.667, 7.868], [3.734, 3.728, 5.934], [1.628, 9.545, 9.832], [0.396, 8.59, 7.65], [4.088, 7.032, 8.344], [5.14, 9.681, 6.815], [4.251, 5.845, 7.257], [2.11, 1.504, 13.246], [5.25, 10.466, 11.968], [8.062, 3.868, 12.366], [0.107, 7.373, 9.827], [0.828, 5.78, 11.659], [7.866, 5.01, 7.545], [4.957, 4.532, 6.618], [5.914, 10.472, 8.017], [8.275, 10.476, 9.202], [1.022, 4.642, 8.508], [4.654, 8.32, 7.554], [6.332, 1.464, 10.178], [6.461, 8.904, 10.217], [7.579, 8.41, 7.846], [7.849, 2.363, 8.284], [8.778, 2.41, 12.268], [9.134, 9.117, 5.773], [10.365, 2.456, 12.647], [1.551, 3.405, 7.596], [7.148, 4.266, 9.91], [1.189, 8.236, 8.998], [7.008, 8.591, 12.854], [10.161, 6.008, 10.541], [4.711, 7.913, 11.861], [7.139, 3.821, 8.364], [3.549, 5.625, 11.795], [9.204, 5.132, 5.402], [2.178, 5.017, 11.209], [6.347, 9.361, 5.74], [3.873, 10.435, 6.142], [2.248, 4.898, 9.58], [5.906, 9.015, 11.749], [7.524, 7.031, 5.659], [6.165, 5.695, 11.818], [1.371, 1.508, 10.509], [2.306, 0.413, 6.284], [3.776, 0.706, 9.901], [7.704, 5.474, 5.996], [7.001, 9.549, 8.84], [0.225, 5.644, 5.79], [2.143, 3.384, 6.054], [7.676, 8.526, 6.22], [5.615, 3.677, 7.835], [6.231, 4.824, 5.59], [2.024, 1.841, 5.55], [4.875, 6.528, 9.648], [8.861, 1.99, 10.717], [0.423, 7.21, 5.334], [0.58, 5.734, 7.383], [1.295, 9.807, 5.618], [1.266, 4.502, 5.225], [0.193, 8.676, 6.058], [4.851, 6.434, 11.257], [7.507, 4.963, 11.309], [7.836, 1.463, 9.619], [8.674, 6.082, 11.119], [6.748, 8.467, 14.494], [4.55, 2.516, 11.747], [4.941, 1.211, 10.954], [9.44, 7.268, 21.874], [1.067, 2.53, 16.082], [7.691, 10.021, 23.648], [5.944, 8.732, 23.268], [4.21, 0.643, 20.094], [2.445, 4.748, 21.685], [8.004, 0.326, 16.63], [4.195, 2.338, 23.707], [2.394, 3.026, 18.208], [5.792, 0.705, 18.108], [5.798, 3.202, 17.9], [9.447, 3.489, 23.272], [0.692, 0.904, 22.174], [5.949, 4.74, 21.688], [0.696, 2.338, 23.701], [7.836, 0.606, 19.747], [0.638, 3.317, 19.884], [9.434, 2.782, 18.129], [9.442, 8.733, 23.267], [9.524, 9.72, 19.563], [4.188, 10.022, 23.642], [7.692, 7.58, 23.695], [7.576, 3.328, 19.676], [4.238, 8.646, 19.75], [4.18, 3.374, 19.856], [7.731, 8.581, 19.967], [7.692, 6.149, 22.168], [7.556, 1.939, 18.074], [0.654, 0.636, 20.082], [4.069, 5.916, 19.876], [6.013, 9.79, 19.548], [0.721, 5.862, 20.024], [2.485, 9.672, 19.599], [4.19, 7.582, 23.694], [4.193, 4.777, 23.64], [2.278, 4.512, 19.614], [0.714, 1.82, 18.401], [0.688, 10.023, 23.639], [4.191, 6.151, 22.168], [7.113, 0.984, 14.889], [6.117, 5.856, 18.181], [7.697, 2.336, 23.709], [4.193, 0.904, 22.18], [0.694, 4.779, 23.636], [4.469, 7.16, 18.317], [5.946, 9.991, 21.69], [2.443, 7.27, 21.87], [5.947, 3.486, 23.275], [2.446, 2.018, 21.886], [2.727, 8.188, 17.718], [5.942, 7.264, 21.878], [0.76, 8.603, 19.598], [2.44, 9.994, 21.684], [9.445, 4.743, 21.685], [2.446, 3.49, 23.27], [5.946, 2.015, 21.893], [4.126, 1.89, 18.466], [5.452, 2.035, 14.625], [9.443, 2.019, 21.888], [7.694, 0.901, 22.181], [6.071, 8.358, 18.042], [3.856, 2.898, 16.273], [5.796, 7.202, 14.831], [2.442, 8.734, 23.264], [1.765, 5.305, 17.667], [5.908, 4.464, 19.609], [0.692, 6.153, 22.163], [7.697, 4.777, 23.643], [9.437, 9.994, 21.688], [9.384, 4.369, 19.575], [7.696, 7.105, 18.578], [0.693, 7.583, 23.69], [8.04, 1.361, 13.206], [0.52, 8.28, 16.165], [2.653, 4.69, 14.734], [4.082, 5.901, 16.697], [2.302, 4.001, 16.385], [7.69, 5.823, 20.138], [5.661, 3.426, 15.899], [5.243, 4.578, 14.521], [9.36, 9.534, 16.312], [3.0, 7.59, 14.756], [1.14, 1.099, 14.887], [2.245, 8.689, 15.95], [4.224, 6.199, 14.976], [2.514, 0.554, 18.174], [3.864, 3.08, 13.59], [9.251, 5.771, 18.133], [2.369, 10.459, 15.483], [10.137, 10.665, 14.94], [7.381, 2.695, 16.069], [8.2, 8.487, 15.256], [0.527, 7.047, 18.098], [10.186, 10.642, 17.816], [9.167, 8.387, 17.921]]}, "run_times": ["melt and quench of 2 cells with the learned potential PET-MAD, 64 runs (167 atoms): 2,597 to 5,814 s each on 4 vCPUs (AMD EPYC, Intel Xeon).", "r²SCAN relaxation in VASP, 128 runs (167 atoms): 1,083 to 16,173 s each on 16 vCPUs (AMD EPYC, Intel Xeon).", "HSE06 single point in VASP, 4 runs (167 atoms): 1,856 to 2,210 s each on 16 vCPUs (AMD EPYC, Intel Xeon)."]}